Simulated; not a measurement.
{"formula": "LiTlNpCl6", "space_group": "P-31c", "property": "relaxed structure and formation energy", "method": {"name": "r²SCAN+rVV10", "program": "dft", "known_error": "On compounds of Pa to Cm in our tests, with or without rVV10, it missed over 50 measured formation enthalpies by 0.07 to 0.08 eV per atom and 147 volumes by 2.2% on average."}, "notes": ["A learned potential took the relaxation's first steps, and DFT finished it. No distortion of lower symmetry was looked for, except any that an order of spins or orbitals brings, so the crystal may be unstable against one.", "The values with spin–orbit coupling rest on a further run, with no atom moved and the spins started along c. All the others leave it out. With Pa to Cm we haven't tested the coupling's effect on the formation energy against measurement, and it can differ much between functionals and between programs.", "The hull is built from a list of measured and predicted phases of these elements, in the same method. Most of those were relaxed by a learned potential and then loosely by DFT, which in a few left the potential's cell as it was.", "In our tests the cohesive energies of Th to Cm missed by up to 1 eV per atom.", "Without spin–orbit coupling, which lowers free atoms of Tl, Pb, Bi and Po, the cohesive energy is too high.", "The formation energy is relative to bcc Li, hcp Tl, α-Np and Cl₂ molecules.", "Our list of phases has no other structure of this formula, so none was compared.", "A partly filled 5f shell has several states in r²SCAN, and a calculation can end in one that is up to 0.1 eV per atom above the lowest, with another gap and another ranking of the magnetic orders.", "The moments on neptunium are the spins alone, without the orbital moment, which opposes the spin and is usually as large or larger. The real moments on neptunium, and their order, may be quite different, or they may vanish.", "Neptunium has no stable isotope, so this crystal is radioactive.", "With spin–orbit coupling a gap in r²SCAN+rVV10 is usually too narrow, so it needn't be nearer the real one than the gap without.", "r²SCAN+rVV10 can choose the wrong magnetic order, or give one to a crystal that really has none."], "caution": "Some of these results are doubtful; see the notes after them.", "values": {"formation_energy_eV_per_atom": -1.974, "energy_above_hull_meV_per_atom": 16, "cohesive_energy_eV_per_atom": 3.84, "band_gap_eV": 1.73, "gap_is_direct": true, "least_direct_gap_eV": 1.73, "density_g_per_cm3": 4.14, "volume_Å3_per_atom": 29.49, "magnetic_order": "ferromagnetic", "kind_of_order_is_decided_in_this_method": false, "net_moment_μB_per_formula_unit": 3.0, "formation_energy_with_spin_orbit_eV_per_atom": -1.95, "band_gap_with_spin_orbit_eV": 1.55, "dimensions_of_bonding": 3, "is_polar": false, "nearest_neighbours_Å": {"Li–Cl": 2.57, "Np–Cl": 2.61, "Tl–Cl": 3.14}, "neighbours": {"Li": "6 Cl at 2.57 Å [LiCl₆ octahedron, angles 84 to 97°]", "Tl": "6 Cl at 3.14 Å [TlCl₆ octahedron, angles 86 to 94°]", "Np": "6 Cl at 2.61 Å [NpCl₆ octahedron, angles 83 to 97°]", "Cl": "1 Li at 2.57 Å, 1 Np at 2.61 Å and 1 Tl at 3.14 Å"}, "shortest_distances_of_other_pairs_Å": {"Li–Np": 3.87}, "lowest_mixture_of_other_formulas": [{"formula": "Li2NpCl6", "space_group": "P-31m", "share_of_atoms": 0.5, "formation_energy_eV_per_atom": -2.167, "structure_is_by_analogy": true}, {"formula": "Tl2NpCl6", "space_group": "P2_1/c", "share_of_atoms": 0.5, "formation_energy_eV_per_atom": -1.813, "structure_is_from": "Alexandria"}], "energy_above_that_mixture_meV_per_atom": 16}, "structure": {"cell": {"a": 6.699, "c": 13.656}, "sites": [["Li", "2c", "1/3", "2/3", 0.25], ["Tl", "2b", 0, 0, 0], ["Np", "2d", "2/3", "1/3", 0.25], ["Cl", "12i", -0.0049, 0.3671, 0.6413]], "relaxed_in": "r²SCAN+rVV10", "before_relaxation": {"source": "a calculated one from the Alexandria database", "space_group": "P-31c", "cell": {"a": 6.814, "c": 14.193}, "sites": [["Li", "2c", "1/3", "2/3", 0.25], ["Tl", "2b", 0, 0, 0], ["Np", "2d", "2/3", "1/3", 0.25], ["Cl", "12i", 0.0002, 0.3687, 0.6454]]}}, "notes_on_the_results": {"notes": ["The lowest orders that were compared lie within 1 meV per magnetic atom of each other, so in this method the crystal would order only below about 10 K, if at all, unless other pairs of spins couple more strongly.", "Through its 6 Cl, Li shares edges with 3 Np, and corners with 6 Tl. Through its 6 Cl, Tl shares corners with 6 Li and 6 Np. Through its 6 Cl, Np shares edges with 3 Li, and corners with 6 Tl.", "The magnetic order is undecided, since the lowest states are too close to rank with confidence.", "The gap depends on the order: in r²SCAN+rVV10 and on the same k-points, another state, with opposed spins and no net moment, has a gap that is 0.06 eV wider.", "The band gap is direct, at a point near k = (0.33, 0.33, 0.44). Both edges of the gap belong to the majority spin. The conduction bands are as low at M, to within 0.01 eV. r²SCAN puts the filled 5f levels of neptunium too high and the empty ones too low, so the real gap may be much wider than r²SCAN's, as it was by 1.5 to 2 eV in our tests of three dioxides. Here k is in the reciprocal axes of the conventional cell."]}, "run_times": {"relaxation_and_ground_state": ["The learned potential PET-OMat, first guess at the structure, which DFT may not use (18 atoms): 11 s on 4 vCPUs (AMD EPYC).", "r²SCAN+rVV10 single point, 4 runs (18 atoms, 32 k-points): from 50 s (light settings) to 2.4 min (spin-polarised) on 4 vCPUs (Intel Xeon), summing to 5.7 min.", "r²SCAN+rVV10 single point, 4 runs (36 atoms, 16 k-points, spin-polarised, light settings): 20 to 62 s each on 16 vCPUs, summing to 2.8 min.", "r²SCAN+rVV10 relaxation, 3 runs (18 atoms, spin-polarised): from 45 s (75 k-points, 2 steps) to 4.0 min (32 k-points, 9 steps) on 16 vCPUs, summing to 6.5 min.", "r²SCAN+rVV10 single point with band energies, 3 runs (18 atoms, spin-polarised): from 22 s (75 k-points, bands at 14 k-points) to 50 s (12 k-points, bands at 11 k-points) on 16 vCPUs, summing to 99 s.", "r²SCAN+rVV10+SOC single point with band energies, 2 runs (18 atoms, 12 k-points): 3.0 min (bands at 11 k-points) and 8.7 min (with a search for the band edges over many further k-points) on 16 vCPUs (Intel Xeon).", "Together these used 6.4 vCPU-hours."]}}